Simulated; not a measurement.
{"formula": "Hf4InAsN2", "space_group": "P-6m2", "property": "orbital make-up of the electronic states", "method": {"name": "r²SCAN, with Löwdin's projections of the states", "program": "our DFT code", "known_error": "In our tests on 61 crystals, our DFT code and VASP agreed within 0.05 eV on a centre and 1 point on a share nine times in ten, but another choice of orbitals often changes a share by 10 to 60% of itself, and typically moves a centre by 0.1 eV, or by 0.3 for an early metal's d and 0.7 for a metal's p."}, "notes": ["Our DFT code projects the states on free atoms' orbitals, made orthogonal by Löwdin's method, and our own script averages over energy, so counts and shares are approximate.", "A shell's centre is the mean energy of the middle 80% of its filled states, over all its element's atoms, and its marks are the means around their 10% and 90% points. Its count includes its share of the bonds, so a formally empty shell has one too.", "What a shell has below the lowest energy that is counted, as in the 2s bands of N, O and F, is left out, so its count can be short.", "Energies are from the Fermi level, and states are counted down to −12 eV, or −17 for In 5s and As 4s. A shell may have gaps between its marks, so its centre is a mean and needn't be a level. Weight in a distant band can pull a mark far out, and the centre too.", "Densities of states are of both spins, and are converged to about 5%, except beside narrow peaks and in dips. Those at the Fermi level are averaged over about 0.1 eV, so beside a steep edge they take in its tail.", "The rest of the states lies in shells that aren't named, such as most elements' outer s, or in no orbital, as between the atoms. Most metals' empty p shells aren't projected on, so their neighbours' counts and shares take in part of that weight.", "These states are calculated without spin–orbit coupling, which would split Hf 5d and In 5p."], "structure": {"cell": {"a": 3.323, "c": 13.413}, "sites": [["Hf", "2g", 0, 0, 0.361], ["Hf", "2h", "1/3", "2/3", 0.18], ["In", "1a", 0, 0, 0], ["As", "1d", "1/3", "2/3", 0.5], ["N", "2i", "2/3", "1/3", 0.2687]], "relaxed_in": "r²SCAN", "starting_structure": "a calculated one from the Open Quantum Materials Database"}, "values": {"filled_shells": {"Hf 5d": {"electrons_per_atom": 2.8, "centre_eV": -3.4, "lower_mark_eV": -6.9, "upper_mark_eV": -0.7}, "In 5s": {"electrons_per_atom": 1.1, "centre_eV": -6.05, "lower_mark_eV": -8.8, "upper_mark_eV": -3.0}, "In 5p": {"electrons_per_atom": 2.2, "centre_eV": -3.13, "lower_mark_eV": -7.1, "upper_mark_eV": -1.3}, "As 4s": {"electrons_per_atom": 1.4, "centre_eV": -11.98, "lower_mark_eV": -13.2, "upper_mark_eV": -8.9}, "As 4p": {"electrons_per_atom": 3.7, "centre_eV": -3.8, "lower_mark_eV": -6.2, "upper_mark_eV": -1.3}, "N 2p": {"electrons_per_atom": 4.0, "centre_eV": -5.96, "lower_mark_eV": -7.3, "upper_mark_eV": -4.6}}, "states_at_the_fermi_level_per_eV_per_atom": 0.32, "mean_states_per_eV_per_atom_in_ranges_from_the_fermi_level": {"−1.5 to 0 eV": 0.34, "−0.3 to 0 eV": 0.26, "0 to 0.3 eV": 0.31, "0 to 1.5 eV": 0.43}, "shares_at_the_fermi_level_percent": {"Hf 5d": 74, "In 5p": 10, "N 2p": 5, "As 4p": 3, "In 5s": 2, "As 4s": 1, "the rest": 6}, "states_at_the_fermi_level_per_eV_per_atom_of_its_element": {"Hf 5d": 0.48, "In 5s": 0.041, "In 5p": 0.26, "As 4s": 0.015, "As 4p": 0.071, "N 2p": 0.064}}, "ground_state": {"method": "r²SCAN", "program": "our DFT code", "energy_above_hull_meV_per_atom": 79, "magnetic_order": "none"}, "notes_on_the_results": {"notes": ["Within 1.5 eV of the Fermi level the density of states, per eV and atom and averaged over about 0.1 eV, is highest (0.72) at the upper end of that range. Within 1.5 eV of the Fermi level it is lowest (0.19) at −0.30 eV."]}, "run_times": {"this_property": ["Our DFT code, r²SCAN single point with density of states (8 atoms, 432 k-points, 2,645-point k-mesh for the density of states): 81 s on 4 vCPUs (AMD EPYC)."]}}